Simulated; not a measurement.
{"formula": "RhPt2B", "space_group": "Pmmn", "property": "plasma frequency and Fermi velocity", "method": {"name": "r²SCAN", "program": "The DFT code and BoltzTraP2 26.3.1", "known_error": "In our tests on 28 metals, its plasma frequencies missed the measured ones by 13% in the median and were mostly too high, most of all in the magnets Fe and FeSn, at 1.7 and 2.6 times the measured."}, "notes": ["BoltzTraP2 interpolated the bands from 845 irreducible k-points. The sums over the Fermi surface are at 300 K, without spin–orbit coupling. The plasma frequency is Drude's, unscreened. All electrons are taken to have one mean free path λ, which isn't calculated. Correlations that make electrons heavier are left out."], "structure": {"origin_choice": 2, "cell": {"a": 2.791, "b": 7.785, "c": 4.81}, "sites": [["Rh", "2a", 0.25, 0.25, 0.2368], ["Pt", "4e", 0.25, 0.0676, 0.7328], ["B", "2b", 0.25, 0.75, 0.086]], "relaxed_in": "r²SCAN", "starting_structure": "a calculated one from the Alexandria database"}, "values": {"plasma_frequency_eV": 5.07, "rms_fermi_velocity_1e5_m_per_s": 4.62, "resistivity_times_mean_free_path_1e-16_ohm_m2": 9.67, "lowest_plasma_frequency_eV": 3.84, "highest_plasma_frequency_eV": 6.72, "resistivity_times_mean_free_path_along_best_axis_1e-16_ohm_m2": 5.55, "resistivity_times_mean_free_path_along_worst_axis_1e-16_ohm_m2": 15.9}, "ground_state": {"method": "r²SCAN", "program": "dft", "energy_above_hull_meV_per_atom": 73, "magnetic_order": "none"}, "notes_on_the_results": {"notes": ["The plasma frequency is 6.72 eV along a, 4.15 along b and 3.84 along c, with a root mean square of 5.07. On their own k-mesh, these sums have 0.60 states per eV and atom at the Fermi level.", "The resistivity times λ is 5.55 × 10⁻¹⁶ Ω m² along a, 14.9 along b and 15.9 along c, with a harmonic mean of 9.67."]}, "run_times": {"this_property": ["r²SCAN single point with band energies (8 atoms, 432 k-points, bands at 132 k-points): 16 s on 4 vCPUs (AMD EPYC).", "r²SCAN single point with band energies, 4 runs (8 atoms, 432 k-points): from 9 s (bands at 336 k-points) to 16 s (bands at 845 k-points) on 16 vCPUs, summing to 52 s.", "BoltzTraP2, band interpolation and Boltzmann transport, 3 runs (8 atoms): from 9 s (10 bands, 132 irreducible k-points) to 11 s (11 bands, 845 irreducible k-points) on 4 vCPUs (AMD EPYC), summing to 30 s.", "Together these used 17 vCPU-minutes."]}}